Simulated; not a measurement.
{"formula": "SrCuZnAl", "space_group": "R3m", "property": "Bader charges", "method": {"name": "r²SCAN, with Bader's analysis of the density", "program": "our DFT code", "known_error": "In our tests on over 100 crystals, our DFT code's and VASP's mean charges of an element differed by 0.01 e in the median, and by about 0.3 e at most, in perchlorates, where our DFT code's match a calculation with all the electrons."}, "notes": ["A Bader charge is not an oxidation state: in a salt it's usually smaller, and in an alloy it also counts how the atoms share the space.", "Our own script averages the atoms' charges, and gives any maximum of the density on a bond between two like atoms of a non-metal or metalloid to those atoms.", "Electrons between the atoms, as in an electride, count as an atom's unless the density has a maximum there."], "structure": {"cell": {"a": 4.31, "c": 16.472}, "sites": [["Sr", "3a", 0, 0, 0], ["Cu", "3a", 0, 0, 0.1878], ["Zn", "3a", 0, 0, 0.8074], ["Al", "3a", 0, 0, 0.5099]], "relaxed_in": "r²SCAN", "starting_structure": "a calculated one from the Alexandria database"}, "values": {"mean_charges_e": {"Sr": 1.35, "Cu": -1.29, "Zn": -0.93, "Al": 0.87}, "mean_basin_volumes_Å3": {"Sr": 21.9, "Cu": 24.3, "Zn": 24.9, "Al": 17.1}}, "ground_state": {"method": "r²SCAN", "program": "our DFT code", "energy_above_hull_meV_per_atom": 19, "magnetic_order": "none"}, "run_times": {"this_property": ["Our DFT code, r²SCAN single point with Bader charges (4 atoms, 2,560 k-points): 36 s on 4 vCPUs (AMD EPYC)."]}}